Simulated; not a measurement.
{"formula": "Ta2MoRh", "space_group": "Fm-3m", "property": "phonon-limited electrical resistivity", "method": {"name": "Harmonic phonons and their coupling to the electrons by linear response in r²SCAN, without spin–orbit coupling, and then the Boltzmann equation, whose result our own script scales to the converged plasma energy", "program": "dft", "known_error": "In our tests it gave 0.35 to 1.6 times the measured resistivities of 37 compounds, and typically 0.85 times."}, "notes": ["Its metals are perfectly ordered here, and a real alloy of them may not be. The resistivity is the ordered model's. Scattering by disorder is left out, and can far outweigh the phonons', so the disordered alloy's may be many times higher.", "The mesh of phonons stands for a supercell 14 Å wide. The electrons' smearing of 0.4 eV, with which the phonons were calculated, can hide a weak charge-density wave. For the sums over the Fermi surface, the phonons and their coupling were interpolated onto a much denser mesh.", "The wire is a square one along an edge of the cubic cell, whose walls scatter every electron diffusely. Wires in other directions may differ: in our two tests on cubic metals, they gave up to 7% more in NiAl, and about twice as much in ReO₃.", "Spin–orbit coupling is left out, which may matter with Ta.", "In our tests on 20 superconductors, λ in r²SCAN was typically 1.5 times the value inferred from experiment."], "caution": "Some of these results are doubtful; see the notes after them.", "structure": {"cell": {"a": 6.376}, "sites": [["Ta", "8c", 0.25, 0.25, 0.25], ["Mo", "4a", 0, 0, 0], ["Rh", "4b", 0.5, 0.5, 0.5]], "relaxed_in": "r²SCAN", "starting_structure": "a calculated one from the Alexandria database"}, "values": {"resistivity_300K_microohm_cm": 30, "resistivity_rise_300K_percent_per_K": 0.36, "resistivity_77K_microohm_cm": 5.2, "resistivity_of_8nm_wire_along_best_of_three_axes_300K_microohm_cm": 41, "current_weighted_mean_free_path_300K_nm": 3.3, "drude_lifetime_300K_fs": 5.7, "electronic_thermal_conductivity_by_wiedemann_franz_300K_W_per_m_K": 24, "plasma_energy_eV": 5.3, "root_mean_square_fermi_speed_1e6_m_per_s": 0.46, "states_of_both_spins_at_fermi_level_per_eV_per_atom": 0.82, "electron_phonon_coupling_lambda": 0.76, "transport_electron_phonon_coupling": 0.78, "phonon_energy_below_which_half_of_the_transport_coupling_lies_meV": 14, "phonon_energy_below_which_half_of_the_resistivity_at_77K_lies_meV": 13}, "ground_state": {"method": "r²SCAN", "program": "dft", "energy_above_hull_meV_per_atom": 57, "magnetic_order": "none"}, "notes_on_the_results": {"notes": ["In μΩ cm, the resistivity is 1207 times the transport coupling, λ_tr, over the square of the plasma energy in eV, times 0.97 for how fully 300 K excites the phonons, and times 0.94 for the rest: the current favours the states that scatter least, and the bands change within kT of the Fermi level. The rise with temperature and the value at 77 K are by Ziman's formula, which at 77 K lay 10 to 80% above the full Boltzmann equation in our tests.", "The mean free path isn't scaled to the converged plasma energy, and its convergence with the mesh for the Fermi surface wasn't checked. With an eighth of the points on the mesh for the Fermi surface, the resistivity comes out within 1%, and the wire's differs by under 1%. The full mesh's density of states is within 3% of the converged one. The phonons' own mesh wasn't refined. The phonons were calculated directly at none of the wavevectors that would double the primitive cell, so an instability there could be missed."]}, "run_times": {"this_property": ["r²SCAN single point (4 atoms, 5×5×5 k-mesh): 6 s on 4 vCPUs (Intel Xeon).", "r²SCAN relaxation, 2 runs (4 atoms, 4 steps): 9 s (8×8×8 k-mesh) and 23 s (15×15×15 k-mesh) on 4 vCPUs (Intel Xeon).", "r²SCAN DFPT electron–phonon coupling with its ground state, Boltzmann resistivity and Eliashberg equations (4 atoms, 9×9×9 k-mesh, 3×3×3 q-mesh, 22×22×22 fine k- and q-mesh): 16 min on 16 vCPUs (Intel Xeon).", "Together these used 4.3 vCPU-hours."]}}